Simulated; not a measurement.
{"fragment": "H", "formula": "H", "covered_by": "acac*, 4 in the cell, or 2.2 a nm²", "abbreviations": {"acac": "acetylacetonate, C5H7O2"}, "face": "Rh(211)", "about": "Part of a network of reactions for the thermal atomic layer deposition of Rh on itself. The slab was cut from the crystal at rev-vdW-DF2's lattice (a = 3.811 Å), and is 8.4 Å thick, with its lowest 50% of atoms held. It has (111) terraces three atoms wide, between (100) steps. In rev-vdW-DF2's tests of this slab with Cl, CO and an adatom, a finer k-mesh than the energies' moved an energy of adsorption by up to 0.02 eV (1.3%), a wider cell (where the site was the same) by 0.006 eV (0.4%), and more held layers by 0.03 eV (1.7%), where the percentages are of those energies' mean size. The clean slab has no moment in rev-vdW-DF2, but r²SCAN+rVV10 has a magnetic state that is 2 meV an atom lower, which isn't used.", "method": "Plane-wave PAW DFT in our DFT code. rev-vdW-DF2 made the structures and vibrations, from starts that learned potentials proposed, and r²SCAN+rVV10, optB88-vdW and RPBE are single points on those structures. optB88-vdW is close kin to rev-vdW-DF2, so their agreement shows little. RPBE has no dispersion, so it binds large fragments too weakly, to the slab and to each other. A star marks what is adsorbed. Energies are electronic, with no zero-point energy unless they say so. PET-MAD ran with D3 dispersion. The slab is Rh120, with its lowest 60 atoms held, in a cell of 1.78 nm² by 25 Å, with a dipole correction. Its k-mesh is 2×2 shifted for structures and 2×2 shifted for energies, which are extrapolated from a Gaussian smearing of 0.2 eV. Each energy had a search for lower electronic states. rev-vdW-DF2's also tested for a magnet, and the other methods have spin only where it found one. In a bond or a structure the slab's atoms are marked (s) and the layer's (l), and z is from the slab's highest atom under the layer alone. Atoms count as bonded within 1.22 times the sum of their covalent radii plus 0.1 Å, and hollows of different stacking aren't told apart. Wavenumbers are with the slab held still, so by the reduced mass the stretch of a bond to one of its atoms is too low, by up to about half where that atom is much the lighter. The layer is held still too, so the stretch of a heavy atom's bond to one of its light atoms can be several times too low. The layer's copies are spectators, and whatever the equation names is added to them. Every structure has that same count, which stay whole on the slab but are arranged anew, and its energy is taken against the layer alone, as its own search arranged it, which needn't be the lowest way. What is added can squeeze the spectators into the rest of a small cell, which can cost more than on a wide face at this coverage. Only a metal atom that is added, bare or in a complex, may bond to spectators, and not if one of its ligands is their like. Any other bond to one counts as another species, and so as another step. Whether such a layer would form, or last at a process's temperature, isn't tested here.", "the_layer_alone_in_rev-vdW-DF2": {"copies_by_their_bonds": {"C to 1 Rh (×2); O to 1 Rh (×2)": 4}}, "known_errors": ["Against 9 binding energies of H, O and small molecules on Ru, Rh and Ir, derived from measurements, the mean absolute error was 0.33 eV (29% of the mean size) in rev-vdW-DF2, 0.49 (43%) in r²SCAN+rVV10, 0.33 (29%) in optB88-vdW and 0.29 (25%) in RPBE. In rev-vdW-DF2, all of them were too strong. RPBE's error is mostly that of NH₃ and two alkanes, which it binds too weakly or not at all. In rev-vdW-DF2, 7 differences between them of over 0.2 eV (0.61 on average) were 25% off, and 100% had the right sign. So rev-vdW-DF2 missed our pass mark (0.2 eV and 25%, with differences under 50% off and 85% right in sign). Trends between faces are barely tested. No measured case had a halogen, a precursor or a large ligand, or was on Mo or a compound.", "That check is of clean faces. Among spectators only two values were checked, water's binding among O on Ru and CO's barrier to burning among O on Rh (with 0.44 of a layer, against the measured 0.5), and the mean absolute error was 0.18 eV (20% of the mean size) in rev-vdW-DF2, 0.33 (37%) in r²SCAN+rVV10, 0.18 (21%) in optB88-vdW and 0.27 (30%) in RPBE. These are too few for a pass.", "A lower arrangement may exist. A fragment that is no step's reactant has seldom had such a start.", "Of 161 random states and tops on covered faces, a search twice as long from another seed found one lower by over 0.1 eV for 29 (18%), by 1.12 eV at most, and only a higher one for 25. It found one for 1 of the 2 that had none.", "In 14 random cases with no spin in the narrower cells, VASP's r²SCAN+rVV10 gave the saddles' heights over their two ends within 0.008 eV of this program's on average (1.0% of their mean size), and 0.04 eV at worst."], "search": "The learned potential PET-MAD relaxed 66 starts, and then 32 changes to the lowest. Some were set aside, as a spectator broke up (4 starts); it bonded to a spectator (3 starts). Another learned potential relaxed the lowest again. DFT relaxed 4 of the proposed structures.", "reaction": "0.5 H2(g) → H*", "its_energy_eV": {"covered": {"rev-vdW-DF2": -0.43, "r²SCAN+rVV10": -0.52, "optB88-vdW": -0.36, "RPBE": -0.25, "range": "0.27 eV, 69% of their mean size (0.16 eV without RPBE)", "signs": "agree"}, "clean": {"rev-vdW-DF2": -0.56, "r²SCAN+rVV10": -0.68, "optB88-vdW": -0.52, "RPBE": -0.43}}, "rise_from_the_clean_face_eV": {"rev-vdW-DF2": 0.14, "r²SCAN+rVV10": 0.16, "optB88-vdW": 0.16, "RPBE": 0.18, "range": "0.04 eV, 25% of their mean size (0.02 eV without RPBE)", "signs": "agree"}, "in_rev-vdW-DF2": {"bonded": "H to 3 Rh", "bonded_on_the_clean_face": "H to 2 Rh", "bonds_to_the_slab_Å": {"H1–Rh(s)": [1.81, 1.86, 1.86]}, "bader_charge_e": -0.14, "work_function_eV": {"the_layer_alone": 4.33, "with_it": 4.33}, "wavenumbers_cm-1": "653 703 1154", "to_the_nearest_spectators_Å": ["H1–H(l) 2.64", "H1–H(l) 2.65", "H1–H(l) 3.09"], "structure_Å": "H1 0.00 0.00 -0.06; Rh(s) -1.15 -0.23 -1.44; Rh(s) 0.73 1.56 -0.77; Rh(s) 1.29 -1.13 -0.79; H(l) 1.00 -0.59 2.31; H(l) -1.23 1.07 2.02; H(l) -0.36 -2.46 1.77"}, "notes": ["Some of the clean face's values are from a cell of another width."], "run_times": ["a search for a fragment's layers with the learned potential PET-MAD (260 atoms): 11,988 s on 16 vCPUs (AMD EPYC).", "anneals by molecular dynamics, and relaxations with a learned potential, and not DFT (176 atoms): 127 s on one shared H100.", "relaxations with a learned potential, and not DFT, 2 runs (176 to 177 atoms): 3 s each on one shared H100.", "rev-vdW-DF2 relaxation of a slab in our DFT code, 8 runs (176 to 177 atoms): 456 to 3,349 s each on 16 vCPUs (AMD EPYC, Intel Xeon).", "rev-vdW-DF2 single point on a slab in our DFT code, with a search for lower electronic states, 5 runs (176 to 177 atoms): 103 to 967 s each on 16 vCPUs (AMD EPYC, Intel Xeon).", "a search for a fragment's poses with the learned potential PET-MAD (121 atoms): 96 s on 16 vCPUs (AMD EPYC).", "a search for a fragment's poses among spectators with the learned potential PET-MAD (177 atoms): 798 s on 16 vCPUs (Intel Xeon).", "r²SCAN+rVV10 single point on a slab in our DFT code, with a search for lower electronic states, 2 runs (176 to 177 atoms): 587 to 1,009 s each on 16 vCPUs (Intel Xeon).", "optB88-vdW single point on a slab in our DFT code, with a search for lower electronic states, 2 runs (176 to 177 atoms): 169 to 209 s each on 16 vCPUs (Intel Xeon).", "RPBE single point on a slab in our DFT code, with a search for lower electronic states, 2 runs (176 to 177 atoms): 104 to 110 s each on 16 vCPUs (Intel Xeon).", "rev-vdW-DF2 force constants of an adsorbate by finite differences in our DFT code (177 atoms): 586 s on 16 vCPUs (Intel Xeon)."]}